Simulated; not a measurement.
{"formula": "Pt8In2Bi", "space_group": "P4/mmm", "property": "optical response and colour of a metal", "method": {"name": "r²SCAN", "program": "dft", "known_error": "In our tests on 21 metals, its reflectance near 633 nm missed the measured one by 4 percentage points in the median, but by 19 to 28 in copper, TiN and AuAl₂, and in an earlier test by 38 in VN."}, "notes": ["The spectrum is that of independent particles, without local fields or spin–orbit coupling. The free electrons' damping isn't calculated, but taken as 0.1 eV. The transitions between bands are smeared by 0.1 eV, and their lifetimes, which would smooth peaks and dips, are left out.", "A reflectance is a flat surface's at normal incidence, and the colour is that of its mirror reflection in daylight. They and ε are means over polarisations. The film is free-standing and has that mean ε, and the sunlight is AM1.5G. The sphere is far smaller than the wavelength, and a value for a range is a mean over photon energy.", "The lowest plasmon is taken as the first energy at which ε₁ rises through zero with an ε₂ under 2, or under 5 if that zero is sharp. The strongest peak of energy loss can lie far higher. Over 8 eV ε₁ often grazes zero, so the plasmon can be many eV wide, and another zero could have counted. Its energy hasn't been tested against measurement."], "values": {"unscreened_plasma_energy_of_free_electrons_eV": 3.33, "least_unscreened_plasma_energy_over_polarisations_eV": 3.24, "polarisation_of_plasmon_and_onset": "none, as they are those of the mean ε", "lowest_plasmon_eV": 22.06, "interband_onset_eV": null, "reflectance_percent": {"450 nm": 64, "550 nm": 67, "633 nm": 69, "650 nm": 68}, "permittivity_at_633_nm": {"ε1": -12, "ε2": 35}, "interband_ε2": {"0.5 eV": 28, "0.75 eV": 37, "1 eV": 65, "1.25 eV": 65, "1.5 eV": 45, "2 eV": 33, "3 eV": 12, "5 eV": 6.4}, "plasmonic_quality_−ε1/ε2_at_633_nm": 0.33, "colour_CIELAB": {"L*": 86, "a*": 1, "b*": 3, "C*": 3}, "sunlight_absorbed_by_an_opaque_piece_percent": 34, "daylight_through_a_10_nm_film_percent": 16, "width_of_hyperbolic_range_eV": 0.0, "absorption_of_a_small_sphere_in_water_um2_per_um3": {"400 to 700 nm": 13, "700 to 1350 nm": 2.7}, "mean_interband_ε2_from_800_to_2500_nm": 51}, "structure": {"cell": {"a": 4.018, "c": 11.892}, "sites": [["Pt", "2e", 0, 0.5, 0.5], ["Pt", "2g", 0, 0, 0.3322], ["Pt", "4i", 0, 0.5, 0.1641], ["In", "2h", 0.5, 0.5, 0.3315], ["Bi", "1a", 0, 0, 0]], "relaxed_in": "r²SCAN", "starting_structure": "a guess, made by putting other elements into another crystal's structure, and relaxing or resizing it with learned potentials"}, "ground_state": {"method": "r²SCAN", "program": "dft", "energy_above_hull_meV_per_atom": 31, "magnetic_order": "none"}, "notes_on_the_results": {"notes": ["The free electrons' plasma energy is 3.33 eV (3.4 across c and 3.2 along c). The mean ε₁ first rises through zero at 0.50 eV, but with an ε₂ of 36 that is too damped to count as a plasmon. The lowest zero that is sharp, or has little loss, is the plasmon at 22.06 eV.", "Up to 8 eV, the mean ε₂ of the transitions between bands has a local peak of 74 at 1.1 eV. It is already over 1 at 0.3 eV, the lowest energy that is looked at, so no onset is given. A clear window, in which it stays under 1 just above the plasmon, is looked for only where the plasmon lies under 5 eV.", "At 633 nm, depending on the polarisation, it reflects 67% across c and 72% along c, a contrast of 5 points.", "The absorption of a small sphere of it in water has no strong, clear peak between 0.5 and 5 eV, but rises to 68 μm² per μm³ by 5 eV. The sphere's plasmon needs ε₁ near −3.5 and a small ε₂.", "From 5.13 eV to 5.51 eV, ε₁ is negative for one polarisation and positive for another, and that is the widest of several such stretches. But to count as hyperbolic it has to be larger in size than ε₂ in both, and no such range is 0.05 eV wide. Within that stretch it comes nearest at 5.28 eV, where ε is −0.38 + 6.6i across c and 0.54 + 5.9i along c."]}, "run_times": {"this_property": ["r²SCAN single point with independent-particle optics (11 atoms, 324 k-points, 162-point k-mesh for the optics, 192 bands, k·p interpolation between the k-points): 3.5 min on 4 vCPUs (Intel Xeon)."]}}